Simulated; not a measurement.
{"formula": "CaMgHgF6", "space_group": "P4_2nm", "property": "Bader charges", "method": {"name": "r²SCAN, with Bader's analysis of the density", "program": "our DFT code", "known_error": "In our tests on over 100 crystals, our DFT code's and VASP's mean charges of an element differed by 0.01 e in the median, and by about 0.3 e at most, in perchlorates, where our DFT code's match a calculation with all the electrons."}, "notes": ["A Bader charge is not an oxidation state: in a salt it's usually smaller, and in an alloy it also counts how the atoms share the space.", "Our own script averages the atoms' charges, and gives any maximum of the density on a bond between two like atoms of a non-metal or metalloid to those atoms.", "The values leave out spin–orbit coupling.", "The remaining notes are on the crystal's structure and ground state.", "The gap of a halide in r²SCAN is typically 25 to 35% too narrow, by our tests.", "With spin–orbit coupling a gap in r²SCAN is usually too narrow, so it needn't be nearer the real one than the gap without."], "values": {"mean_charges_e": {"Ca": 1.69, "Mg": 1.8, "Hg": 1.35, "F": -0.81}, "mean_basin_volumes_Å3": {"Ca": 11.9, "Mg": 4.6, "Hg": 18.5, "F": 15.6}}, "structure": {"cell": {"a": 5.02, "c": 10.211}, "sites": [["Ca", "2a", 0, 0, 0], ["Mg", "2a", 0, 0, 0.3353], ["Hg", "2a", 0, 0, 0.6692], ["F", "4c", 0.1816, 0.1816, 0.1839], ["F", "4c", 0.1869, 0.1869, 0.4815], ["F", "4c", 0.2187, 0.2187, 0.8392]], "relaxed_in": "r²SCAN", "starting_structure": "a calculated one from the Alexandria database"}, "ground_state": {"method": "r²SCAN", "program": "our DFT code", "energy_above_hull_meV_per_atom": 61, "magnetic_order": "none"}, "run_times": {"this_property": ["Our DFT code, r²SCAN single point with Bader charges (18 atoms, 144 k-points): 14 s on 4 vCPUs (AMD EPYC)."]}}